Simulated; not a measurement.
{"material": "amorphous Si₇₆Zr₂₄ oxide", "family": "silicate glasses and oxynitrides", "design": {"base": "Si", "second": "Zr", "second_percent": 24, "third": null, "third_percent": 0, "fourth": null, "fourth_percent": 0, "nitrogen": 0}, "nominal_atomic_percent": {"O": 66.67, "Si": 25.33, "Zr": 8.0}, "method": "The learned potential PET-MAD-S 1.6 cooled 6 melts of about 100 atoms (starting temperature 4200 to 4500 K) at 91 to 99 K/ps, with its pressure corrected to DFT's, to 45% of their starting temperature, and then to 300 K in a few ps. r²SCAN+rVV10 then relaxed each glass's atoms and volume at 0 K. Springs kept the hot anions from pairing. So fast a quench leaves more disorder than a real glass has, and the composition may really crystallise or unmix. VASP then calculated the cells in r²SCAN+rVV10 at one k-point, without spin. A learned potential proposes how the ions follow a strain or a field, and directions in which it slides are pinned. That can leave one cell's modulus a fifth too high. The moduli are Voigt's averages, an upper bound. Neighbours are counted within 1.32 times the cation's usual distance to its three nearest anions, and their means are over the cations. The mean bond length averages each kind of bond's median. The formation energy is from the elements' crystals and molecules, with no correction. The electrons' responses are plain r²SCAN's. The spectrum is of independent electrons on a finer mesh, with the empty bands raised by HSE06's shift. Tauc's line is fitted where α is 30,000 to 200,000 per cm, and no gap is given where it ends well below the cells' lowest transitions. The index is at 633 nm, from ε∞ in a finite field, with that spectrum's dispersion.", "check_against_measurements": {"summary": "Against measurements on dense films and bulk glasses of oxides and oxynitrides, this method's mean error, and its root-mean-square error in a change, were: density 1% low and 5% (45 cases); Young's modulus 18% low and 21% (29 cases); index 1% high and 3% (34 cases); dielectric constant κ 3% low and 37% (76 cases); Tauc gap 13% low and 23% (31 cases, and 1 with no value). Over amorphous materials of all sorts, they were 1% high and 2% for 50 bond lengths, and 1% high and 13% for 53 coordination numbers. No formation energy or thermal conductivity was compared.", "properties": {"density": {"bar": "met", "least_change_taken_as_resolved": "12%"}, "Young's modulus": {"bar": "missed, with an error in a change of 21% (23% among films), against a bar of 11% and 64% for predicting no change", "least_change_taken_as_resolved": "26%"}, "refractive index": {"bar": "missed, with an error in a change of 4.1% among films, against a bar of 3.5% and 19% for predicting no change", "least_change_taken_as_resolved": "7%"}, "dielectric constant κ": {"bar": "missed, with an error in a change of 37% (45% among films), against a bar of 15% and 90% for predicting no change", "least_change_taken_as_resolved": "57%"}, "Tauc gap": {"bar": "missed, with an error in a change of 23%, against a bar of 9% and 39% for predicting no change", "least_change_taken_as_resolved": "26%"}, "mean bond length": {"bar": "missed, with an error in a change of 2.7% among films, against a bar of 2% and 22% for predicting no change", "least_change_taken_as_resolved": "4%"}, "mean coordination number": {"bar": "missed, with an error in a change of 13% (15% among films), against a bar of 10% and 69% for predicting no change", "least_change_taken_as_resolved": "17%"}}}, "density_g_per_cm3": {"mean": 2.845, "standard_error": 0.049, "cells": 6}, "youngs_modulus_gpa": {"mean": 65.165, "standard_error": 4.161, "cells": 6}, "refractive_index": {"mean": 1.616, "standard_error": 0.003, "cells": 4}, "static_dielectric_constant": {"mean": 6.119, "standard_error": 0.098, "cells": 4}, "tauc_gap_ev": {"mean": 5.947, "standard_error": 0.132, "cells": 4}, "mean_coordination": {"mean": 4.342, "standard_error": 0.034, "cells": 6}, "mean_bond_length_angstrom": {"mean": 1.75, "standard_error": 0.008, "cells": 6}, "formation_energy_ev_per_atom": {"mean": -3.09, "standard_error": 0.005, "cells": 6}, "neighbours": {"O": {"Si": {"number": 1.52, "median_distance_angstrom": 1.623}, "Zr": {"number": 0.651, "median_distance_angstrom": 2.045}}, "Si": {"O": {"number": 4.007, "median_distance_angstrom": 1.623}}, "Zr": {"O": {"number": 5.396, "median_distance_angstrom": 2.045}}}, "spectrum": {"note": "Near and below the gap it includes the defect states that so fast a quench leaves.", "photon_energy_ev": [4.9, 5.4, 5.9, 6.4, 6.9, 7.4, 7.9, 8.4, 8.9], "epsilon_2": [0.0, 0.001, 0.026, 0.174, 0.63, 1.26, 1.495, 1.555, 1.657]}, "notes_on_the_results": {"remarks": ["HSE06's highest filled and lowest empty levels at Γ, which may be a defect's, lie 5.12, 5.75, 6.22, 5.64 eV apart in the cells. It puts the six levels on each side of the gap 1.22 eV further apart, on average, than r²SCAN does.", "Tauc's line is fitted to the cells' mean r²SCAN spectrum of independent electrons, raised by that much, where α is 30,000 to 200,000 cm⁻¹. α first reaches 10,000 cm⁻¹ at 6.10 eV and 100,000 cm⁻¹ at 6.85 eV.", "The cells' own indices are 1.618, 1.617, 1.608, 1.620, and those cells' mean density is 2.885 g/cm³."]}, "run_times": ["melt and quench on the learned potential PET-MAD-S 1.6, 3 runs (99 atoms): 2,905 to 3,921 s each on 4 vCPUs (Intel Xeon).", "r²SCAN+rVV10 relaxation in VASP, 6 runs (99 to 102 atoms): 249 to 480 s each on 16 vCPUs (AMD EPYC, Intel Xeon).", "r²SCAN response to a field in VASP, 4 runs (99 to 102 atoms): 1,076 to 1,520 s each on 16 vCPUs (AMD EPYC, Intel Xeon).", "r²SCAN+rVV10 force constants in VASP, 4 runs (99 to 102 atoms): 380 to 834 s each on 16 vCPUs (AMD EPYC).", "r²SCAN+rVV10 elastic constants in VASP, 6 runs (99 to 102 atoms): 685 to 1,201 s each on 16 vCPUs (AMD EPYC, Intel Xeon).", "HSE06 levels in VASP, 4 runs (99 to 102 atoms): 120 to 177 s each on 16 vCPUs (AMD EPYC, Intel Xeon).", "r²SCAN optical spectrum in VASP, 4 runs (99 to 102 atoms): 365 to 854 s each on 16 vCPUs (AMD EPYC, Intel Xeon).", "melt and quench on the learned potential PET-MAD-S 1.6 (with VASP's single points, to correct its pressure), 3 runs (99 to 102 atoms): 5,544 to 5,961 s each on 4 vCPUs (AMD EPYC).", "r²SCAN response to a field in VASP (again, by damped steps, as the Born charges had missed their sum rule) (102 atoms): 1,832 s on 16 vCPUs (AMD EPYC)."]}